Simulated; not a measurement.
{"formula": "Er3Os", "space_group": "Pnma", "property": "plasma frequency and Fermi velocity", "method": {"name": "r²SCAN", "program": "Our DFT code and BoltzTraP2 26.3.1", "known_error": "In our tests on 28 metals, its plasma frequencies missed the measured ones by 13% in the median and were mostly too high, most of all in the magnets Fe and FeSn, at 1.7 and 2.6 times the measured."}, "notes": ["BoltzTraP2 interpolated the bands from 1573 irreducible k-points. The sums over the Fermi surface are at 300 K, without spin–orbit coupling. The plasma frequency is Drude's, unscreened. All electrons are taken to have one mean free path λ, which isn't calculated. Correlations that make electrons heavier are left out.", "The remaining notes are on the crystal's structure and ground state.", "Er is calculated as trivalent, with its 4f electrons held in the core, so their moment and levels are left out. Its PAW file is pslibrary's, regenerated with an added f projector that was set by agreement with VASP.", "The ground state's values with spin–orbit coupling are our DFT code's without it, plus the changes that VASP finds in r²SCAN, since our DFT code can't add it with our PAW files that hold 4f electrons in the core."], "structure": {"cell": {"a": 7.306, "b": 8.899, "c": 6.245}, "sites": [["Er", "4c", 0.0411, 0.25, 0.1271], ["Er", "8d", 0.1739, 0.0628, 0.6686], ["Os", "4c", 0.3835, 0.25, 0.9643]], "relaxed_in": "r²SCAN", "starting_structure": "a calculated one from the Materials Project"}, "values": {"plasma_frequency_eV": 2.07, "rms_fermi_velocity_1e5_m_per_s": 2.59, "resistivity_times_mean_free_path_1e-16_ohm_m2": 32.3, "lowest_plasma_frequency_eV": 2.05, "highest_plasma_frequency_eV": 2.08, "resistivity_times_mean_free_path_along_best_axis_1e-16_ohm_m2": 30.6, "resistivity_times_mean_free_path_along_worst_axis_1e-16_ohm_m2": 34.6}, "ground_state": {"method": "r²SCAN", "program": "our DFT code", "energy_above_hull_meV_per_atom": 0, "magnetic_order_without_4f_moments": "none"}, "notes_on_the_results": {"notes": ["The plasma frequency is 2.08 eV along b, 2.08 along a and 2.05 along c, with a root mean square of 2.07. On their own k-mesh, these sums have 0.62 states per eV and atom at the Fermi level.", "The resistivity times λ is 30.6 × 10⁻¹⁶ Ω m² along c, 32.0 along b and 34.6 along a, with a harmonic mean of 32.3."]}, "run_times": {"this_property": ["Our DFT code, r²SCAN single point with band energies, 10 runs (16 atoms, 120 k-points): from 14 s (bands at 42 k-points) to 75 s (bands at 616 k-points) on 16 vCPUs (AMD EPYC), summing to 6.9 min.", "BoltzTraP2, band interpolation and Boltzmann transport, 5 runs (16 atoms, 11 bands): from 2 s (42 irreducible k-points) to 12 s (1,573 irreducible k-points) on 4 vCPUs (AMD EPYC), summing to 22 s.", "Together these used 1.9 vCPU-hours."]}}